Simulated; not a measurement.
{"formula": "W5Mo", "space_group": "C2/m", "property": "optical response and colour of a metal", "method": {"name": "r²SCAN", "program": "dft", "known_error": "In our tests on 21 metals, its reflectance near 633 nm missed the measured one by 4 percentage points in the median, but by 19 to 28 in copper, TiN and AuAl₂, and in an earlier test by 38 in VN."}, "notes": ["The spectrum is that of independent particles, without local fields or spin–orbit coupling. The free electrons' damping isn't calculated, but taken as 0.1 eV. The transitions between bands are smeared by 0.1 eV, and their lifetimes, which would smooth peaks and dips, are left out.", "A reflectance is a flat surface's at normal incidence, and the colour is that of its mirror reflection in daylight. They and ε are means over polarisations. The film is free-standing and has that mean ε, and the sunlight is AM1.5G. The sphere is far smaller than the wavelength, and a value for a range is a mean over photon energy.", "The lowest plasmon is taken as the first energy at which ε₁ rises through zero with an ε₂ under 2, or under 5 if that zero is sharp. The strongest peak of energy loss can lie far higher. Over 8 eV ε₁ often grazes zero, so the plasmon can be many eV wide, and another zero could have counted. Its energy hasn't been tested against measurement."], "structure": {"cell": {"a": 10.012, "b": 3.165, "c": 6.332, "beta": 108.42}, "sites": [["W", "2a", 0, 0, 0], ["W", "4i", 0.3332, 0, 0.1669], ["W", "4i", 0.3336, 0, 0.6665], ["Mo", "2c", 0, 0, 0.5]], "relaxed_in": "r²SCAN", "starting_structure": "a calculated one from the Alexandria database"}, "values": {"unscreened_plasma_energy_of_free_electrons_eV": 7.37, "polarisation_of_plasmon_and_onset": "none, as they are those of the mean ε", "lowest_plasmon_eV": 10.41, "interband_onset_eV": null, "reflectance_percent": {"450 nm": 52, "550 nm": 56, "633 nm": 55, "650 nm": 55}, "permittivity_at_633_nm": {"ε1": 6.5, "ε2": 27}, "interband_ε2": {"0.5 eV": 18, "0.75 eV": 27, "1 eV": 20, "1.25 eV": 17, "1.5 eV": 19, "2 eV": 27, "3 eV": 21, "5 eV": 22}, "colour_CIELAB": {"L*": 80, "a*": -1, "b*": 3, "C*": 3}, "sunlight_absorbed_by_an_opaque_piece_percent": 38, "daylight_through_a_10_nm_film_percent": 16, "width_of_hyperbolic_range_eV": 0.0, "absorption_of_a_small_sphere_in_water_um2_per_um3": {"400 to 700 nm": 10, "700 to 1350 nm": 5.5}, "mean_interband_ε2_from_800_to_2500_nm": 21}, "ground_state": {"method": "r²SCAN", "program": "dft", "energy_above_hull_meV_per_atom": 8, "magnetic_order": "none"}, "notes_on_the_results": {"notes": ["The mean ε₁ first rises through zero at 1.47 eV, but with an ε₂ of 20 that is too damped to count as a plasmon. The lowest zero that is sharp, or has little loss, is the plasmon at 10.41 eV.", "Up to 8 eV, the mean ε₂ of the transitions between bands has local peaks of 27 at 0.8 eV, 27 at 2.1 eV and 27 at 5.4 eV. It is already over 1 at 0.3 eV, the lowest energy that is looked at, so no onset is given. A clear window, in which it stays under 1 just above the plasmon, is looked for only where the plasmon lies under 5 eV.", "The absorption of a small sphere of it in water has no strong, clear peak between 0.5 and 5 eV, but rises to 22 μm² per μm³ by 5 eV. The sphere's plasmon needs ε₁ near −3.5 and a small ε₂."]}, "run_times": {"this_property": ["r²SCAN single point with independent-particle optics (6 atoms, 768 k-points, 384-point k-mesh for the optics, 104 bands, k·p interpolation between the k-points): 4.0 min on 4 vCPUs (Intel Xeon)."]}}